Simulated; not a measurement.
{"formula": "Na2TiOS2", "space_group": "P2_1/c", "property": "orbital make-up of the electronic states", "method": {"name": "r²SCAN, with Löwdin's projections of the states", "program": "our DFT code", "known_error": "In our tests on 61 crystals, our DFT code and VASP agreed within 0.05 eV on a centre and 1 point on a share nine times in ten, but another choice of orbitals often changes a share by 10 to 60% of itself, and typically moves a centre by 0.1 eV, or by 0.3 for an early metal's d and 0.7 for a metal's p."}, "notes": ["Our DFT code projects the states on free atoms' orbitals, made orthogonal by Löwdin's method, and our own script averages over energy, so counts and shares are approximate.", "A shell's centre is the mean energy of the middle 80% of its filled states, over all its element's atoms, and its marks are the means around their 10% and 90% points. Its count includes its share of the bonds, so a formally empty shell has one too.", "What a shell has below the lowest energy that is counted, as in the 2s bands of N, O and F, is left out, so its count can be short.", "Energies are from the valence-band top, and states are counted down to −12 eV. A shell may have gaps between its marks, so its centre is a mean and needn't be a level. Weight in a distant band can pull a mark far out, and the centre too.", "The shares of the highest filled and the lowest empty state are means over any states that are degenerate with them. Those within 0.3 eV can differ, since a flatter band nearby can outweigh that state.", "The rest of the states lies in shells that aren't named, such as most elements' outer s, or in no orbital, as between the atoms. Most metals' empty p shells aren't projected on, so their neighbours' counts and shares take in part of that weight.", "The remaining notes are on the crystal's structure and ground state.", "The gap in r²SCAN is typically 20 to 30% too narrow, by our tests."], "structure": {"cell": {"a": 6.862, "b": 13.588, "c": 5.739, "beta": 113.26}, "sites": [["Na", "4e", 0.1041, 0.1384, 0.0448], ["Na", "4e", 0.2866, 0.5573, 0.1483], ["Ti", "4e", 0.4776, 0.1835, 0.6592], ["O", "4e", 0.4819, 0.7074, 0.1366], ["S", "4e", 0.1372, 0.1434, 0.5574], ["S", "4e", 0.3088, 0.5583, 0.6486]], "relaxed_in": "r²SCAN", "starting_structure": "a calculated one from the Materials Project"}, "values": {"filled_shells": {"Ti 3d": {"electrons_per_atom": 2.4, "centre_eV": -2.62, "lower_mark_eV": -5.5, "upper_mark_eV": -0.7}, "O 2p": {"electrons_per_atom": 4.9, "centre_eV": -3.65, "lower_mark_eV": -4.4, "upper_mark_eV": -2.2}, "S 3p": {"electrons_per_atom": 5.0, "centre_eV": -1.07, "lower_mark_eV": -2.0, "upper_mark_eV": -0.2}}, "shares_within_0.3_eV_of_the_valence_band_top_percent": {"S 3p": 91, "Ti 3d": 5, "O 2p": 3, "the rest": 2}, "shares_within_0.3_eV_of_the_conduction_band_bottom_percent": {"Ti 3d": 80, "S 3p": 13, "O 2p": 1, "the rest": 6}, "shares_of_the_highest_filled_state_percent": {"S 3p": 95, "Ti 3d": 2, "O 2p": 2, "the rest": 1}, "shares_of_the_lowest_empty_state_percent": {"Ti 3d": 84, "S 3p": 11, "the rest": 4}}, "ground_state": {"method": "r²SCAN", "program": "our DFT code", "energy_above_hull_meV_per_atom": 0, "magnetic_order": "none"}, "run_times": {"this_property": ["Our DFT code, r²SCAN single point with density of states (24 atoms, 60 k-points, 396-point k-mesh for the density of states): 46 s on 16 vCPUs (AMD EPYC)."]}}